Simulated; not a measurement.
{"material": "Sn(100) on LaOBr(001) (matlockite structure)", "family": "metal films on oxides and halides", "design": {"metal": "Sn(100)", "substrate": "LaOBr(001)"}, "interface": "Sn(100) on LaOBr(001) (matlockite structure)", "metal_structure": "β-tin", "model": "A clean film on a clean face, at 0 K. It is strained to a common cell with at least six of its atoms to a layer, and never to a smaller one or a multiple of that, even where the two lattices match, so it usually meets the face at many different sites. The work of adhesion is the work to part them, or twice the metal's surface energy if that is less. The contact angle follows from it by the Young–Dupré equation.", "method": "r²SCAN+rVV10 with PAW, in the DFT code. The learned potential PET-MAD searched for the face's reconstruction and the film's placing, and DFT relaxed the lowest that it found, with the ceramic's lower half held and the film's outer layers rigid. There is no dipole correction. Each material's crystal, the ceramic's surface energy and the metal's were calculated once beforehand, and aren't among this design's timed runs. The crystals are from the DFT code, and a surface energy whose method isn't given above is from the DFT code.", "check_against_measurements": {"summary": "The work of adhesion was compared with published wetting, mostly read at second hand (Harding 1970, Ogino 1973, Li 1992, Gladkikh 2015, and others). Nearly all is of liquid drops, whose works were divided by 0.78, the median ratio of the liquids' measured tensions to the calculated surface energies. On 46 pairs, changes were 0.73 J/m² off, against 0.84 for predicting none, but changes of substrate alone were no better than predicting none, and Fe, Co and Ni on silica came out about 1 J/m² too low. So the least change is supported only for a change of metal. A single contact angle, fitted to all pairs, does better, at 0.60. Pairs that reacted in the laboratory were left out, though some are allowed here, such as Ti on MgO. The angle was not scored, and the height and the barrier are unchecked. Three pairs that were found later, on Y₂O₃ and BaTiO₃, were missed by 0.4 to 0.6 J/m², and leave those figures nearly as they are. Only 16 of the listed crystals were compared, so the rest are unchecked, as are films of Sb, Bi and compounds.", "properties": {"work of adhesion": {"bar": "missed, with an error in a change of 0.73 J/m² where at most 0.45 was allowed, and 73% of signs right where 80% were needed", "least_change_taken_as_resolved": "0.8 J/m²"}}, "failed": {"a work of adhesion's change between two substrates": "an error in a change of 0.68 J/m², against a bar of 0.45 and 0.60 for predicting no change"}}, "known_limit": "The work to part is the strained film's, while the metal's surface energy is the unstrained one. The contact angle, the cap on the work of adhesion and any interface energy therefore mix the two, and may be biased where the strain changes the film's area by over 5%, as it does in this cell. The size of that bias wasn't calculated.", "work_of_adhesion_J_per_m2": 0.29, "work_to_part_J_per_m2": 0.29, "work_to_part_before_sides_relax_J_per_m2": 0.3, "work_to_part_by_PET_MAD_J_per_m2": 0.02, "given_back_as_sides_relax_J_per_m2": {"film": 0.01, "ceramic": 0.0}, "contact_angle_degrees": null, "metal_surface_energy_J_per_m2": 0.59, "ceramic_surface_energy_mean_of_both_faces_J_per_m2": 0.23, "first_layer_above_highest_ceramic_atom_angstrom": 3.45, "first_layer_to_nearest_ceramic_atom": {"Sn–Br": {"least_angstrom": 3.71, "mean_angstrom": 3.9, "film_atoms": 12, "film_atoms_near_the_least": 9, "near_means_within_angstrom": 0.35}, "Sn–La": {"least_angstrom": 4.43, "mean_angstrom": 5.29, "film_atoms": 12, "film_atoms_near_the_least": 2, "near_means_within_angstrom": 0.35}, "Sn–O": {"least_angstrom": 5.89, "mean_angstrom": 6.34, "film_atoms": 12, "film_atoms_near_the_least": 3, "near_means_within_angstrom": 0.35}}, "in_the_top_angstrom_of_a_cell_of_the_bare_face": "1 Br", "area_angstrom2": 103.0, "film_principal_strains": [-0.0058, -0.0671], "angle_as_laid_between_film_shortest_in_plane_bond_and_face_shortest_repeat_degrees": 14.0, "k_mesh": [3, 3, 1], "electron_barrier_with_HSE06_edges_eV": 1.51, "ceramic_HSE06_gap_on_its_mesh_eV": 5.19, "barrier_range_over_the_middle_atoms_eV": 0.03, "barrier_definition": "The bulk's HSE06 conduction edge, lined up on the electrostatic potential at the slab's middle atoms, less the slab's r²SCAN+rVV10 Fermi level. The range is the span of those atoms' line-ups. That span is between single sites of a thin, relaxed slab, and isn't the mean's error. In 173 test designs the innermost atoms alone moved the mean by at most about 0.25 eV.", "crystals": ["LaOBr is indexed in P4/nmm, with a = 4.143 Å, c = 7.410 Å, as DFT relaxed it. It started from the Crystallography Open Database's entry 1530049, which PET-MAD relaxed first."], "structure_relaxed_by_PET_MAD": {"cell_angstrom": [[4.143, 8.287, 0.0], [-8.287, 8.287, 0.0], [0.0, 0.0, 36.945]], "elements": ["Br", "Br", "Br", "Br", "Br", "Br", "La", "La", "La", "La", "La", "La", "O", "O", "O", "O", "O", "O", "O", "O", "O", "O", "O", "O", "La", "La", "La", "La", "La", "La", "Br", "Br", "Br", "Br", "Br", "Br", "Br", "Br", "Br", "Br", "Br", "Br", "La", "La", "La", "La", "La", "La", "O", "O", "O", "O", "O", "O", "O", "O", "O", "O", "O", "O", "La", "La", "La", "La", "La", "La", "Br", "Br", "Br", "Br", "Br", "Br", "Sn", "Sn", "Sn", "Sn", "Sn", "Sn", "Sn", "Sn", "Sn", "Sn", "Sn", "Sn", "Sn", "Sn", "Sn", "Sn", "Sn", "Sn", "Sn", "Sn", "Sn", "Sn", "Sn", "Sn", "Sn", "Sn", "Sn", "Sn", "Sn", "Sn", "Sn", "Sn", "Sn", "Sn", "Sn", "Sn", "Sn", "Sn", "Sn", "Sn", "Sn", "Sn", "Sn", "Sn", "Sn", "Sn", "Sn", "Sn"], "positions_angstrom": [[-2.073, 4.141, 5.5], [-2.073, 8.285, 5.5], [-2.073, 12.428, 5.5], [-6.217, 8.285, 5.5], [2.07, 4.141, 5.5], [2.07, 8.285, 5.5], [-4.145, 6.213, 7.087], [-4.145, 10.357, 7.087], [-4.145, 14.5, 7.087], [-0.002, 2.07, 7.087], [-0.002, 6.213, 7.087], [-0.002, 10.357, 7.087], [-0.002, 12.429, 8.278], [-4.146, 8.285, 8.278], [-4.146, 12.429, 8.278], [4.141, 8.285, 8.278], [-0.002, 4.142, 8.278], [-0.002, 8.285, 8.278], [-2.074, 6.214, 8.278], [-2.074, 10.357, 8.278], [-2.074, 14.5, 8.278], [-6.217, 10.357, 8.278], [2.07, 6.214, 8.278], [2.07, 10.357, 8.278], [-2.074, 4.142, 9.472], [-2.074, 8.285, 9.472], [-2.074, 12.429, 9.472], [-6.217, 8.285, 9.472], [2.07, 4.142, 9.472], [2.07, 8.285, 9.472], [-4.143, 6.215, 10.97], [-4.143, 10.359, 10.97], [-4.143, 14.502, 10.97], [0.0, 2.072, 10.97], [-0.0, 6.215, 10.97], [0.0, 10.359, 10.97], [-2.07, 4.143, 13.081], [-2.071, 8.287, 13.082], [-2.07, 12.431, 13.081], [-6.214, 8.288, 13.082], [2.073, 4.144, 13.082], [2.074, 8.286, 13.082], [-4.14, 6.215, 14.571], [-4.14, 10.359, 14.57], [-4.14, 14.504, 14.572], [0.002, 2.072, 14.572], [0.001, 6.216, 14.572], [0.003, 10.359, 14.57], [0.007, 12.431, 15.79], [-4.137, 8.29, 15.791], [-4.137, 12.432, 15.79], [4.15, 8.289, 15.793], [0.007, 4.144, 15.791], [0.007, 8.289, 15.791], [-2.066, 6.216, 15.789], [-2.065, 10.358, 15.789], [-2.065, 14.502, 15.79], [-6.208, 10.358, 15.79], [2.078, 6.215, 15.791], [2.078, 10.359, 15.792], [-2.067, 4.146, 16.971], [-2.067, 8.29, 16.97], [-2.069, 12.433, 16.971], [-6.211, 8.289, 16.973], [2.078, 4.145, 16.973], [2.076, 8.289, 16.972], [-4.143, 6.215, 18.616], [-4.136, 10.368, 18.622], [-4.139, 14.501, 18.624], [0.01, 2.071, 18.623], [-0.001, 6.213, 18.616], [0.003, 10.358, 18.618], [-2.791, 14.135, 22.5], [-1.408, 16.89, 22.509], [-6.23, 19.661, 22.517], [-0.02, 19.66, 22.508], [-4.861, 22.431, 22.511], [-3.474, 25.187, 22.506], [0.214, 13.826, 22.513], [1.594, 16.598, 22.492], [-3.228, 19.351, 22.5], [2.984, 19.355, 22.505], [-1.859, 22.118, 22.5], [-4.622, 16.596, 22.5], [-1.066, 11.352, 25.501], [0.316, 14.117, 25.514], [-4.521, 16.873, 25.496], [1.7, 16.874, 25.483], [-3.139, 19.636, 25.501], [-1.756, 22.395, 25.496], [-2.881, 13.856, 25.5], [-1.501, 16.62, 25.501], [-6.335, 19.385, 25.507], [-0.119, 19.381, 25.511], [-4.952, 22.145, 25.512], [-3.568, 24.906, 25.502], [-2.661, 14.335, 28.511], [-1.28, 17.097, 28.511], [-6.114, 19.86, 28.511], [0.101, 19.86, 28.511], [-4.733, 22.622, 28.511], [-3.352, 25.384, 28.511], [0.101, 13.644, 28.511], [1.482, 16.407, 28.511], [-3.352, 19.169, 28.511], [2.864, 19.169, 28.511], [-1.97, 21.931, 28.511], [-4.733, 16.407, 28.511], [-0.935, 11.573, 31.445], [0.446, 14.335, 31.445], [-4.388, 17.097, 31.445], [1.828, 17.097, 31.445], [-3.006, 19.86, 31.445], [-1.625, 22.622, 31.445], [-3.006, 13.644, 31.445], [-1.625, 16.407, 31.445], [-6.459, 19.169, 31.445], [-0.244, 19.169, 31.445], [-5.078, 21.931, 31.445], [-3.697, 24.694, 31.445]]}, "structure_relaxed_by_DFT": {"cell_angstrom": [[4.143, 8.287, 0.0], [-8.287, 8.287, 0.0], [0.0, 0.0, 36.945]], "elements": ["Br", "Br", "Br", "Br", "Br", "Br", "La", "La", "La", "La", "La", "La", "O", "O", "O", "O", "O", "O", "O", "O", "O", "O", "O", "O", "La", "La", "La", "La", "La", "La", "Br", "Br", "Br", "Br", "Br", "Br", "Br", "Br", "Br", "Br", "Br", "Br", "La", "La", "La", "La", "La", "La", "O", "O", "O", "O", "O", "O", "O", "O", "O", "O", "O", "O", "La", "La", "La", "La", "La", "La", "Br", "Br", "Br", "Br", "Br", "Br", "Sn", "Sn", "Sn", "Sn", "Sn", "Sn", "Sn", "Sn", "Sn", "Sn", "Sn", "Sn", "Sn", "Sn", "Sn", "Sn", "Sn", "Sn", "Sn", "Sn", "Sn", "Sn", "Sn", "Sn", "Sn", "Sn", "Sn", "Sn", "Sn", "Sn", "Sn", "Sn", "Sn", "Sn", "Sn", "Sn", "Sn", "Sn", "Sn", "Sn", "Sn", "Sn", "Sn", "Sn", "Sn", "Sn", "Sn", "Sn"], "positions_angstrom": [[-2.073, 4.141, 5.5], [-2.073, 8.285, 5.5], [-2.073, 12.428, 5.5], [-6.217, 8.285, 5.5], [2.07, 4.141, 5.5], [2.07, 8.285, 5.5], [-4.145, 6.213, 7.087], [-4.145, 10.357, 7.087], [-4.145, 14.5, 7.087], [-0.002, 2.07, 7.087], [-0.002, 6.213, 7.087], [-0.002, 10.357, 7.087], [-0.002, 12.429, 8.278], [-4.146, 8.285, 8.278], [-4.146, 12.429, 8.278], [4.141, 8.285, 8.278], [-0.002, 4.142, 8.278], [-0.002, 8.285, 8.278], [-2.074, 6.214, 8.278], [-2.074, 10.357, 8.278], [-2.074, 14.5, 8.278], [-6.217, 10.357, 8.278], [2.07, 6.214, 8.278], [2.07, 10.357, 8.278], [-2.074, 4.142, 9.472], [-2.074, 8.285, 9.472], [-2.074, 12.429, 9.472], [-6.217, 8.285, 9.472], [2.07, 4.142, 9.472], [2.07, 8.285, 9.472], [-4.143, 6.215, 10.97], [-4.143, 10.359, 10.97], [-4.143, 14.502, 10.97], [0.0, 2.072, 10.97], [0.0, 6.215, 10.97], [0.0, 10.359, 10.97], [-2.076, 4.142, 13.021], [-2.075, 8.282, 13.021], [-2.071, 12.426, 13.018], [-6.214, 8.286, 13.016], [2.065, 4.144, 13.017], [2.063, 8.287, 13.02], [-4.143, 6.213, 14.519], [-4.146, 10.354, 14.512], [-4.148, 14.501, 14.504], [-0.006, 2.071, 14.51], [-0.012, 6.213, 14.522], [-0.008, 10.352, 14.522], [-0.002, 12.426, 15.71], [-4.145, 8.285, 15.722], [-4.149, 12.432, 15.697], [4.138, 8.285, 15.698], [-0.009, 4.139, 15.713], [-0.01, 8.28, 15.718], [-2.08, 6.211, 15.727], [-2.081, 10.352, 15.712], [-2.074, 14.501, 15.697], [-6.219, 10.358, 15.699], [2.066, 6.215, 15.706], [2.067, 10.354, 15.714], [-2.078, 4.136, 16.911], [-2.08, 8.285, 16.926], [-2.08, 12.43, 16.89], [-6.222, 8.286, 16.894], [2.068, 4.141, 16.893], [2.069, 8.282, 16.895], [-4.179, 6.184, 18.479], [-4.174, 10.409, 18.466], [-4.122, 14.518, 18.445], [0.023, 2.042, 18.458], [0.0, 6.198, 18.472], [-0.026, 10.344, 18.446], [-2.765, 14.06, 22.036], [-1.337, 16.842, 21.892], [-6.272, 19.721, 21.519], [-0.07, 19.612, 22.119], [-4.821, 22.406, 22.138], [-3.428, 25.211, 22.071], [0.292, 13.944, 22.134], [1.75, 16.612, 21.348], [-3.268, 19.408, 22.114], [3.0, 19.413, 22.077], [-1.819, 22.138, 21.689], [-4.527, 16.607, 22.066], [-1.07, 11.256, 25.031], [0.327, 14.08, 25.066], [-4.531, 16.771, 25.016], [1.73, 16.784, 24.43], [-3.179, 19.541, 25.052], [-1.775, 22.28, 24.718], [-2.809, 13.956, 24.992], [-1.405, 16.732, 24.891], [-6.279, 19.526, 24.569], [-0.056, 19.466, 25.052], [-4.886, 22.256, 25.076], [-3.501, 25.039, 25.031], [-2.639, 14.334, 27.986], [-1.258, 17.096, 27.986], [-6.092, 19.859, 27.986], [0.124, 19.859, 27.986], [-4.71, 22.621, 27.986], [-3.329, 25.383, 27.986], [0.124, 13.644, 27.986], [1.505, 16.406, 27.986], [-3.329, 19.168, 27.986], [2.886, 19.168, 27.986], [-1.948, 21.93, 27.986], [-4.71, 16.406, 27.986], [-0.912, 11.572, 30.919], [0.469, 14.334, 30.919], [-4.365, 17.096, 30.919], [1.85, 17.096, 30.919], [-2.984, 19.859, 30.919], [-1.603, 22.621, 30.919], [-2.984, 13.644, 30.919], [-1.603, 16.406, 30.919], [-6.437, 19.168, 30.919], [-0.222, 19.168, 30.919], [-5.056, 21.93, 30.919], [-3.674, 24.693, 30.919]]}, "notes_on_the_results": {"why_null": "Values of contact_angle_degrees that aren't known to be sound are left out."}, "run_times": ["search of a film's placings with PET-MAD (120 atoms): 92 s on 16 vCPUs (AMD EPYC).", "r²SCAN+rVV10 relaxation of a slab, 5 runs (48 to 120 atoms): 54 to 834 s each on 16 vCPUs (AMD EPYC, Intel Xeon).", "r²SCAN+rVV10 relaxation of a joined cell (120 atoms): 564 s on 32 vCPUs (AMD EPYC).", "r²SCAN+rVV10 relaxation of a bare slab, 2 runs (72 atoms): 87 to 150 s each on 16 vCPUs (AMD EPYC).", "r²SCAN+rVV10 relaxation of a bare film in the DFT code, 2 runs (48 atoms): 118 to 295 s each on 16 vCPUs (AMD EPYC, Intel Xeon).", "r²SCAN+rVV10 single point of a crystal (6 atoms): 7 s on 16 vCPUs (AMD EPYC).", "HSE06 single point of a crystal (6 atoms): 12 s on 16 vCPUs (AMD EPYC).", "r²SCAN+rVV10 single point of a joined cell (120 atoms): 202 s on 32 vCPUs (Intel Xeon)."]}